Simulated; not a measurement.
{"formula": "La5Se5S", "space_group": "C2/m", "property": "optical response and colour of a metal", "method": {"name": "r²SCAN+rVV10", "program": "dft", "known_error": "In our tests on 21 metals, its reflectance near 633 nm missed the measured one by 4 percentage points in the median, but by 19 to 28 in copper, TiN and AuAl₂, and in an earlier test by 38 in VN."}, "notes": ["The spectrum is that of independent particles, without local fields or spin–orbit coupling. The free electrons' damping isn't calculated, but taken as 0.1 eV. The transitions between bands are smeared by 0.1 eV, and their lifetimes, which would smooth peaks and dips, are left out.", "A reflectance is a flat surface's at normal incidence, and the colour is that of its mirror reflection in daylight. They and ε are means over polarisations. The film is free-standing and has that mean ε, and the sunlight is AM1.5G. The sphere is far smaller than the wavelength, and a value for a range is a mean over photon energy. The dip is the lowest clear local minimum from 390 to 750 nm, and its place is only rough.", "r²SCAN+rVV10 misplaces the f levels of La, so the transitions from or to them are unreliable.", "The lowest plasmon is taken as the first energy at which ε₁ rises through zero with an ε₂ under 2, or under 5 if that zero is sharp. The strongest peak of energy loss can lie far higher."], "values": {"unscreened_plasma_energy_of_free_electrons_eV": 3.42, "least_unscreened_plasma_energy_over_polarisations_eV": 2.74, "polarisation_of_plasmon_and_onset": "in the direction in which the crystal conducts best", "lowest_plasmon_eV": 1.58, "interband_onset_eV": null, "width_of_clear_window_above_plasmon_eV": 0.26, "reflectance_percent": {"450 nm": 15, "550 nm": 16, "633 nm": 9, "650 nm": 8}, "permittivity_at_633_nm": {"ε1": 2.6, "ε2": 1.5}, "dip_in_reflectance": {"wavelength_nm": 670, "reflectance_percent": 8}, "interband_ε2": {"0.5 eV": 9.0, "0.75 eV": 11, "1 eV": 8.8, "1.25 eV": 3.2, "1.5 eV": 1.6, "2 eV": 1.3, "3 eV": 1.7, "5 eV": 7.2}, "colour_CIELAB": {"L*": 44, "a*": -11, "b*": -3, "C*": 11}, "sunlight_absorbed_by_an_opaque_piece_percent": 64, "daylight_through_a_10_nm_film_percent": 79, "width_of_hyperbolic_range_eV": 0.0, "absorption_of_a_small_sphere_in_water_um2_per_um3": {"400 to 700 nm": 8.7, "700 to 1350 nm": 25}, "mean_interband_ε2_from_800_to_2500_nm": 6.5}, "structure": {"cell": {"a": 13.545, "b": 6.009, "c": 8.491, "beta": 108.33}, "sites": [["La", "2a", 0, 0, 0], ["La", "4i", 0.3384, 0, 0.6695], ["La", "4i", 0.3424, 0, 0.1699], ["Se", "2d", 0, 0.5, 0.5], ["Se", "4i", 0.1689, 0, 0.8355], ["Se", "4i", 0.1698, 0, 0.3331], ["S", "2b", 0, 0.5, 0]], "relaxed_in": "r²SCAN+rVV10", "starting_structure": "a calculated one from the Alexandria database"}, "ground_state": {"method": "r²SCAN+rVV10", "program": "dft", "energy_above_hull_meV_per_atom": 45, "magnetic_order": "none"}, "notes_on_the_results": {"notes": ["The free electrons' plasma energy is 3.42 eV (4.0 along b, 3.4 nearly perpendicular to the ab plane and 2.7 at 7° from a). The plasmon is given for light polarised in the direction in which the crystal conducts best. With the transitions between bands, the lowest plasmon lies at 1.58 eV, where that polarisation's ε₁ rises through zero and ε₂, with the free electrons' part, is 0.98.", "Up to 8 eV, the mean ε₂ of the transitions between bands has local peaks of 13 at 0.8 eV, 2.6 at 2.4 eV and 8.3 at 5.8 eV. For light polarised in the direction in which the crystal conducts best, the ε₂ of the transitions between bands is already over 1 at 0.3 eV, the lowest energy that is looked at, so no onset is given. But it falls under 1 higher up. Counting only energies below 5 eV, it stays there longest from 1.09 eV, and that stretch ends at 1.84 eV. It stays under 1 from the plasmon up to 1.84 eV, which is a clear window of 0.26 eV.", "Between 0.5 and 5 eV, a small sphere of it in water absorbs with its most prominent peak at 1.33 eV, where its cross-section for each volume is 59 μm² per μm³ and ε is −3.3 + 1.4i for the polarisation that absorbs most. The sphere's plasmon needs ε₁ near −3.5 and a small ε₂.", "From 0.68 eV to 0.85 eV, ε₁ is negative for one polarisation and positive for another, and that is the widest of several such stretches. But to count as hyperbolic it has to be larger in size than ε₂ in both, and no such range is 0.05 eV wide. Within that stretch it comes nearest at 0.76 eV, where ε is −21 + 7.2i along b and 3.5 + 20i at 29° from a."]}, "run_times": {"this_property": ["r²SCAN+rVV10 single point with independent-particle optics (11 atoms, 200 k-points, 100-point k-mesh for the optics, 221 bands, k·p interpolation between the k-points): 72 s on 16 vCPUs (AMD EPYC)."]}}